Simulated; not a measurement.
{"formula": "Na2PtH6", "space_group": "Fm-3m", "property": "point defect", "of": {"defect": "Ca on Na's site"}, "method": {"name": "HSE06 supercell at one k-point, with the atoms held where r²SCAN left them after a search in PBEsol, and corrected for its size", "program": "VASP 6.6.1, with our DFT code for the band gap and the permittivities, and pydefect 0.10.1 for the correction"}, "notes": ["Only the nearest neighbours are listed, so longer bonds may be left out.", "A shallow level's depth isn't the hybrid's own, since the model takes its mass and permittivity from the study in r²SCAN. In such a compound of Pt, HSE06's gap may be too wide as well as too narrow, and the levels' depths err with it.", "The remaining notes are on the crystal's structure and ground state.", "The gap in r²SCAN is typically 20 to 30% too narrow, by our tests.", "With spin–orbit coupling a gap in r²SCAN is usually too narrow, so it needn't be nearer the real one than the gap without."], "caution": "Some of these results are doubtful; see the notes after them.", "structure": {"cell": {"a": 7.266}, "sites": [["Na", "8c", 0.25, 0.25, 0.25], ["Pt", "4a", 0, 0, 0], ["H", "24e", 0.2251, 0, 0]], "relaxed_in": "r²SCAN", "starting_structure": "a calculated one from the Materials Project"}, "values": {"host_band_gap_eV": 4.61, "stable_charges": [1, 0], "transition_levels": [{"charges": "+1/0", "above_valence_band_eV": 4.48, "below_conduction_band_eV": 0.13, "kind": "shallow donor"}]}, "ground_state": {"method": "r²SCAN", "program": "our DFT code", "energy_above_hull_meV_per_atom": 0, "magnetic_order": "none"}, "notes_on_the_results": {"notes": ["Charges from +1 to −3 were calculated, in a supercell of 72 atoms whose images lie 10.3 Å apart. There, at one mean-value k-point, away from Γ, VASP relaxed 20 defect structures with PBEsol, and then, with r²SCAN, the best at each charge that the defect held. A relaxation stops, often at its first step in the second functional, once it is predicted to gain under 4 meV more in the first or 8 meV in the second, and that gain is counted. One that runs out of steps may have up to 50 meV left. The size correction (after Kumagai and Oba) uses a static permittivity of 6.6.", "VASP then ran HSE06 on two of the defect's structures and on the perfect cell, with the atoms held. Those are the states that were stable in r²SCAN or might become so, and the hybrid hasn't tested any other charge. The valence-band top is the perfect cell's highest level, moved by r²SCAN's step from its k-point to the true top, and the gap of 4.6 eV is HSE06's by our DFT code. These values leave out spin–orbit coupling, which narrows the ground state's gap by 0.15 eV.", "As the Fermi level rises through the gap, the defect's charge goes from +1 to 0. (+1/0) is shallow: no deeper state of its electron was found, and a hydrogen-like model with a calculated band mass of 0.42 free-electron masses binds it by roughly 0.13 eV. No negative state was found to be stable in the gap.", "Counting from the valence-band top, the study from r²SCAN's energies, in the same gap, has (+1/0) shallow, about 0.13 eV from the conduction-band bottom by a hydrogen-like model.", "At a charge of +1, it has 12 H at 2.54 Å and 4 Pt at 3.08 Å, where Na had 12 H at 2.58 Å and 4 Pt at 3.15 Å.", "This method can miss carriers that trap themselves on low-spin Co in its oxides, so it may miss one on Pt here, and a shallow level may in truth be deep. At a charge of −1 the extra electrons spread widely from each of the search's usual starting structures that settled in PBEsol, whose conduction band lies too low. So four distorted starting structures were relaxed again at a k-point where that band lies 0.58 eV higher. None gave a settled structure with those electrons localised in the gap. A DX centre isn't ruled out."], "on_the_method": {"known_error": "Twenty donors' levels were 0.13 eV from measured ones on average, but the eight deeper than 0.1 eV were 0.3 off and the worst 1.2."}}, "run_times": {"this_property": ["Our DFT code, r²SCAN single point (9 atoms, 5×5×5 k-mesh): 3 s on 4 vCPUs (Intel Xeon 6975P-C).", "Our DFT code, HSE06 single point with band energies (9 atoms, 4×4×4 k-mesh, bands at 1 k-point): 6 s on 16 vCPUs (Intel Xeon).", "Our DFT code, r²SCAN single point with band energies (9 atoms, 6×6×6 k-mesh, bands at 4 k-points): 5 s on 4 vCPUs (Intel Xeon).", "Our DFT code, r²SCAN DFPT Γ-point phonons, permittivity and Born charges with their ground state (9 atoms, 5×5×5 k-mesh, further k-points of its own for the field's response): 14 s on 4 vCPUs (Intel Xeon).", "pydefect, finite-size charge corrections, 25 runs: 2 to 3 s each on 4 vCPUs (AMD EPYC), summing to 61 s.", "Its runs, timed or not, include those on the perfect crystal, and the semilocal search for the defect's structures."]}}